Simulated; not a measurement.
{"formula": "C5H5Br3GaN", "space_group": "P2_1/c", "property": "Bader charges", "method": {"name": "r²SCAN+rVV10, with Bader's analysis of the density", "program": "our DFT code", "known_error": "In our tests on over 100 crystals, our DFT code's and VASP's mean charges of an element differed by 0.01 e in the median, and by about 0.3 e at most, in perchlorates, where our DFT code's match a calculation with all the electrons."}, "notes": ["Sites are numbered by element in the order of the structure's list, and are given only where an element's atoms differ by 0.05 e or more.", "A Bader charge is not an oxidation state: in a salt it's usually smaller, and in an alloy it also counts how the atoms share the space.", "Our own script averages the atoms' charges, and gives any maximum of the density on a bond between two like atoms of a non-metal or metalloid to those atoms.", "The remaining notes are on the crystal's structure and ground state.", "In a crystal of molecules, the gap in r²SCAN+rVV10 was typically 35 to 45% narrower than by G₀W₀ in our tests."], "values": {"mean_charges_e": {"N": -1.41, "H": 0.11, "Ga": 1.49, "C": 0.2, "Br": -0.54}, "charges_of_unlike_sites_e": {"C1": 0.5, "C2": 0.01, "C3": -0.01, "C4": 0.01, "C5": 0.49}, "mean_basin_volumes_Å3": {"N": 13.1, "H": 6.3, "Ga": 11.8, "C": 11.2, "Br": 40.7}}, "structure": {"cell": {"a": 6.628, "b": 16.055, "c": 10.112, "beta": 116.76}, "sites": [["N", "4e", 0.2312, 0.1955, 0.2218], ["H", "4e", 0.1041, 0.7127, 0.4283], ["H", "4e", 0.1052, 0.5381, 0.7134], ["H", "4e", 0.2002, 0.5625, 0.4365], ["H", "4e", 0.4373, 0.6689, 0.13], ["H", "4e", 0.4958, 0.0165, 0.3699], ["Ga", "4e", 0.3097, 0.1857, 0.7193], ["C", "4e", 0.0214, 0.167, 0.1371], ["C", "4e", 0.0292, 0.5833, 0.3676], ["C", "4e", 0.1411, 0.0278, 0.2162], ["C", "4e", 0.3577, 0.0578, 0.3034], ["C", "4e", 0.3969, 0.1422, 0.3045], ["Br", "4e", 0.0305, 0.1243, 0.5112], ["Br", "4e", 0.3418, 0.1248, 0.9355], ["Br", "4e", 0.3415, 0.6876, 0.7827]], "relaxed_in": "r²SCAN+rVV10", "starting_structure": "a measured one from the Crystallography Open Database"}, "ground_state": {"method": "r²SCAN+rVV10", "program": "our DFT code", "energy_above_hull_meV_per_atom": 138, "magnetic_order": "none"}, "notes_on_the_results": {"notes": ["The basins leave out 2% of the cell, where the density is under 0.001 electrons per bohr³."]}, "run_times": {"this_property": ["Our DFT code, r²SCAN+rVV10 single point with Bader charges (60 atoms, 40 k-points): 56 s on 16 vCPUs (Intel Xeon)."]}}